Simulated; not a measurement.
{"formula": "MgSnF4", "space_group": "P-1", "property": "refractive index and optical absorption", "method": {"name": "r²SCAN by independent particles, moved to HSE06's gap, without excitons, local fields, phonons or spin–orbit coupling", "program": "dft", "known_error": "In our tests on 54 crystals with direct gaps over 1.2 eV, it missed the refractive index measured below the gap by 3% on average, while Abbe numbers were about a quarter too high, and absorption near the edge was often only half the measured."}, "notes": ["The onsets rest on HSE06's gap, which is too narrow in such halides, and leave out excitons, which lower a real edge and so take back part of that error. In our tests on five, that gap lay from 1.5 eV under the measured edge of absorption to 0.3 above it.", "The remaining notes are on the crystal's structure and ground state.", "The gap of a halide in r²SCAN is typically 25 to 35% too narrow, by our tests."], "caution": "The crystal's structure or ground state is in some doubt; see the notes after the results.", "structure": {"cell": {"a": 4.967, "b": 5.423, "c": 6.6, "alpha": 73.39, "beta": 71.06, "gamma": 89.87}, "sites": [["Mg", "1a", 0, 0, 0], ["Mg", "1e", 0.5, 0.5, 0], ["Sn", "2i", 0.231, 0.7337, 0.5722], ["F", "2i", 0.0183, 0.9669, 0.3066], ["F", "2i", 0.1864, 0.4475, 0.298], ["F", "2i", 0.2425, 0.3382, 0.8856], ["F", "2i", 0.3367, 0.8193, 0.8846]], "relaxed_in": "r²SCAN", "starting_structure": "a calculated one from the Alexandria database"}, "values": {"refractive_index_at_long_wavelengths": 1.72, "electronic_permittivity": 2.95, "refractive_index_at_589_nm": 1.76, "refractive_index_at_589_nm_by_polarisation": {"at 40° from c": 1.7, "at 23° from a": 1.74, "at 11° from b": 1.83}, "birefringence_at_long_wavelengths": 0.1, "birefringence_at_589_nm": 0.128, "abbe_number": 25, "onset_of_direct_absorption_at_1_per_μm_eV": 4.84, "onset_above_band_gap_eV": 0.17, "onset_of_direct_absorption_at_10_per_μm_eV": 4.85, "direct_absorption_at_589_nm_per_μm": 0, "efficiency_of_an_ideal_solar_cell_0.5_μm_thick_by_direct_absorption_percent": 0.0}, "ground_state": {"method": "r²SCAN", "program": "dft", "energy_above_hull_meV_per_atom": 25, "magnetic_order": "none"}, "notes_on_the_results": {"notes": ["Every transition is moved up by 0.63 eV, which makes the least direct gap 4.84 eV, as in HSE06. The band gap in HSE06 is 4.67 eV, and without phonons nothing is absorbed between the two.", "The transition across r²SCAN's least direct gap, at Γ, is allowed: its Kane energy 2|p|²/m is 3.30 eV, as a mean over polarisations.", "Some polarisation reaches 1 per μm at 4.84 eV, and at 5.28 eV all of them do, a spread of 0.44 eV. The first polarisation lies at 9° from b and the last nearly perpendicular to the ab plane, 88° apart.", "Up to 12 eV, the mean ε₂, smoothed, has peaks of 3.7 at 5.4 eV, 4.8 at 7.5 eV and 2.1 at 9.8 eV.", "The remaining notes are on the crystal's structure and ground state.", "Learned potentials relaxed some other structures of this formula and put them higher, and DFT didn't calculate them, so one may still be lower."]}, "run_times": {"this_property": ["HSE06 single point with band energies (12 atoms, 36 k-points, bands at 5 k-points): 16 s on 16 vCPUs (AMD EPYC).", "r²SCAN single point with independent-particle optics, 2 runs (12 atoms, 120 k-points): 20 s (1 k-point for the optics, 21 empty bands) and 10 min (36 empty bands) on 4 vCPUs (AMD EPYC).", "Together these used 46 vCPU-minutes."]}}